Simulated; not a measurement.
{"material": "amorphous Sb₁₈Se₈₂", "nominal_atomic_percent": {"Sb": 18.0, "Se": 82.0}, "how_its_cells_were_made": "A learned potential (a NEP) cooled 6 melts of about 100 atoms (starting temperature 1200 K) at 0.7 K/ps, under 0.3 GPa, and another, PET-MAD, annealed them. VASP, in r²SCAN+rVV10 without spin, then relaxed each glass's atoms and volume at 0 K. The melts were cooled under a load, which was chosen to bring six trial glasses near their measured densities. So fast a quench leaves more disorder than a real glass has, and the composition may really crystallise or unmix.", "cell": "Number 5 of 6. One cell's values scatter about the glass's.", "atoms_in_the_cell": {"Sb": 18, "Se": 82}, "structure": {"method": "A learned potential's quench, last relaxed in r²SCAN+rVV10 by our DFT code.", "cubic_cell_side_angstrom": 14.588, "positions_angstrom": {"Sb": [[5.02, 3.68, 1.28], [8.84, 0.52, 2.53], [5.59, 4.85, 5.19], [12.97, 4.59, 10.46], [4.92, 8.93, 4.19], [12.58, 0.68, 1.46], [3.96, 2.23, 9.45], [1.77, 5.83, 10.15], [7.45, 1.89, 10.7], [7.37, 5.78, 8.86], [10.29, 8.44, 9.0], [12.39, 12.28, 7.55], [0.45, 10.39, 5.07], [9.09, 6.69, 5.72], [10.56, 1.56, 5.89], [5.53, 5.11, 12.32], [11.94, 8.76, 4.66], [0.98, 0.47, 7.68]], "Se": [[7.92, 4.61, 11.17], [3.59, 8.95, 9.52], [0.8, 4.06, 8.48], [5.18, 1.86, 11.9], [8.7, 3.4, 5.62], [13.43, 5.8, 1.46], [7.9, 1.36, 0.21], [11.45, 5.5, 12.51], [7.34, 2.56, 3.84], [3.41, 11.28, 9.99], [4.42, 6.82, 6.55], [4.26, 8.0, 0.56], [9.71, 7.54, 1.33], [4.5, 13.71, 0.87], [11.06, 2.01, 13.07], [11.16, 11.79, 2.09], [6.35, 2.17, 8.39], [2.79, 1.93, 4.83], [5.34, 0.34, 2.73], [14.3, 13.64, 4.09], [11.53, 6.27, 4.99], [7.81, 8.21, 9.73], [14.3, 10.7, 1.77], [1.52, 3.25, 1.24], [8.61, 8.54, 3.14], [4.12, 5.37, 3.13], [3.71, 3.38, 6.44], [13.07, 9.28, 0.15], [0.9, 13.78, 0.54], [3.55, 7.66, 12.92], [6.05, 8.54, 6.49], [9.8, 5.47, 8.03], [13.02, 2.54, 14.29], [6.59, 7.22, 3.03], [13.12, 1.18, 10.76], [3.38, 14.33, 8.08], [8.55, 12.66, 7.77], [12.5, 2.95, 6.86], [4.2, 5.02, 9.69], [10.24, 13.39, 0.69], [14.49, 7.93, 4.38], [0.52, 4.41, 11.97], [3.36, 11.38, 12.31], [5.9, 11.23, 3.29], [5.69, 7.75, 11.9], [2.65, 9.98, 6.35], [2.83, 0.4, 14.42], [13.37, 7.0, 9.36], [1.72, 8.72, 8.17], [8.82, 10.05, 13.27], [3.6, 10.17, 1.08], [10.19, 10.86, 10.18], [13.39, 8.33, 11.3], [14.36, 1.29, 3.37], [12.01, 12.96, 4.03], [0.83, 5.15, 2.48], [11.24, 7.81, 12.03], [3.0, 4.29, 14.3], [10.82, 2.18, 2.71], [13.13, 9.75, 6.88], [10.16, 1.84, 8.57], [14.27, 7.35, 14.45], [1.16, 10.81, 12.92], [7.07, 11.57, 13.95], [9.57, 9.18, 6.49], [14.15, 3.71, 5.28], [0.27, 5.52, 6.62], [1.59, 9.42, 2.27], [12.43, 11.53, 10.01], [11.35, 0.04, 9.57], [7.95, 11.89, 4.23], [8.19, 7.99, 14.17], [7.58, 13.59, 5.84], [9.23, 3.15, 14.1], [4.09, 14.55, 4.71], [6.77, 11.75, 9.01], [7.77, 13.2, 12.46], [6.26, 13.39, 10.65], [0.67, 0.34, 10.26], [0.35, 12.5, 7.6], [0.06, 12.87, 13.14], [6.76, 5.15, 0.14]]}}, "density": {"method": "The volume that VASP's r²SCAN+rVV10 gave after the learned potential's quench.", "known_error": "It was about 4% under the measured density in 32 chalcogenide glasses and films.", "g_per_cm3": 4.64}, "thermal_conductivity": {"method": "Calculated by the harmonic theory of Allen and Feldman, in r²SCAN+rVV10 without spin, by our plane-wave PAW DFT code. That relaxed the cell's atoms again at its volume, to 0.003 eV/Å, and found its force constants by perturbation theory, at 300 eV and Γ. They were interpolated to 4×4×4 wavevectors, with the long-ranged forces of the Born charges. A mode's diffusivity sums its couplings to the others by the heat flux, and we gave that sum's delta function a Gaussian's standard deviation of 0.33 meV, which is four spacings of the lower half of the modes. The modes have Bose–Einstein statistics, and the structure is frozen at every temperature. Anharmonicity, the long free paths of sound waves, any electrons' heat and a film's interfaces are left out.", "known_error": "It usually reads low, and it failed its check on changes. For about 35 chalcogenide glasses and films at room temperature, it gave a median of about 0.75 of the measured value, and 0.6 to 1.15 for eight in ten. Most bulk selenides read about 0.7, as did Ge₂Sb₂Te₅, the best-measured film, while one laboratory's films and two Te-rich glasses mostly read high. It followed the changes among bulk Ge–Ga–Se glasses, but among like tellurides it did worse than assuming none. Other temperatures are unchecked, and many such glasses soften or crystallise below 600 K.", "cautions": ["Some of these results are doubtful; see the notes after them."], "at_300_k_w_per_m_k": 0.144, "along_x_y_and_z_at_300_k_w_per_m_k": [0.136, 0.135, 0.16], "by_temperature_w_per_m_k": {"100 K": 0.134, "150 K": 0.139, "200 K": 0.142, "250 K": 0.143, "300 K": 0.144, "400 K": 0.144, "500 K": 0.145, "600 K": 0.145}, "notes_on_the_results": {"cautions": ["In this cell, some interpolated modes away from Γ are imaginary, and are left out."]}}, "run_times": ["r²SCAN+rVV10 relaxation, perturbation theory with a field and Allen–Feldman sums in our DFT code (100 atoms): 1,275 s on 16 vCPUs (AMD EPYC)."]}